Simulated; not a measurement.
{"formula": "Ca3Rh2Ge7", "space_group": "Cmmm", "property": "relaxed structure and formation energy", "method": {"name": "r²SCAN", "program": "dft", "known_error": "On alloys and other crystals with few anions or none in our tests, it missed measured formation enthalpies by 0.05 eV per atom and volumes by 1.5% on average. Its competing phases and elements may have used any of our builds. Put on one zero, their energies agreed within 0.13 meV per atom in nine of ten, but about one magnetic run in fifty ended in another state."}, "notes": ["A learned potential took the relaxation's first steps, and DFT finished it. No distortion of lower symmetry was looked for, except any that an order of spins or orbitals brings, so the crystal may be unstable against one.", "The hull is built from a list of measured and predicted phases of these elements, in the same method. Most of those were relaxed by a learned potential and then loosely by DFT, which in a few left the potential's cell as it was.", "In our tests the cohesive energies of 22 transition metals missed by 0.4 eV per atom on average, and a compound carries its elements' errors in proportion.", "The states at the Fermi level are averaged over about 0.1 eV.", "A label such as Ca1 counts that element's sites, in the structure's order.", "The formation energy is relative to fcc Ca, fcc Rh and diamond Ge.", "Our list of phases has no other structure of this formula, so none was compared."], "values": {"formation_energy_eV_per_atom": -0.538, "energy_above_hull_meV_per_atom": 103, "cohesive_energy_eV_per_atom": 4.23, "band_gap_eV": 0.0, "states_at_fermi_level_per_eV_per_atom": 0.4, "unenhanced_sommerfeld_coefficient_mJ_per_K2_per_mol_of_atoms": 0.95, "density_g_per_cm3": 5.8, "volume_Å3_per_atom": 19.91, "magnetic_order": "none", "dimensions_of_bonding": 3, "is_polar": false, "nearest_neighbours_Å": {"Rh–Ge": 2.41, "Ge–Ge": 2.57, "Ca–Ge": 2.98}, "neighbours": {"Ca1": "12 Ge (4 at 2.98, 4 at 3.05 and 4 at 3.08 Å) and 2 Rh at 3.28 Å", "Ca2": "10 Ge at 3.22 to 3.38 Å and 4 Rh at 3.35 Å", "Rh": "5 Ge (1 at 2.41, 2 at 2.42 and 2 at 2.47 Å) and 5 Ca (1 at 3.28 and 4 at 3.35 Å)", "Ge1": "8 Ge (4 at 3.01 and 4 at 3.05 Å) and 4 Ca at 3.05 Å", "Ge2": "1 Rh at 2.41 Å, 2 Ge at 2.57 Å and 6 Ca (4 at 3.22 and 2 at 3.32 Å)", "Ge3": "2 Rh at 2.42 Å (122° apart), 4 Ca (2 at 2.98 and 2 at 3.38 Å) and 6 Ge at 3.05 Å", "Ge4": "2 Rh at 2.47 Å (126° apart), 6 Ge (2 at 3.01 and 4 at 3.05 Å) and 4 Ca (2 at 3.08 and 2 at 3.29 Å)"}, "lowest_mixture_of_other_formulas": [{"formula": "CaGe2", "space_group": "R-3m", "share_of_atoms": 0.5, "formation_energy_eV_per_atom": -0.56, "structure_is_from": "the Materials Project"}, {"formula": "CaRh2Ge2", "space_group": "I4/mmm", "share_of_atoms": 0.417, "formation_energy_eV_per_atom": -0.867, "structure_is_from": "the Materials Project"}, {"formula": "Ge", "share_of_atoms": 0.083}], "energy_above_that_mixture_meV_per_atom": 103}, "structure": {"cell": {"a": 4.224, "b": 25.714, "c": 4.4}, "sites": [["Ca", "2a", 0, 0, 0], ["Ca", "4j", 0, 0.3183, 0.5], ["Rh", "4i", 0, 0.1276, 0], ["Ge", "2c", 0.5, 0, 0.5], ["Ge", "4i", 0, 0.2215, 0], ["Ge", "4i", 0, 0.4181, 0], ["Ge", "4j", 0, 0.0836, 0.5]], "relaxed_in": "r²SCAN", "before_relaxation": {"source": "a calculated one from the Alexandria database", "space_group": "Cmmm", "cell": {"a": 4.296, "b": 25.971, "c": 4.378}, "sites": [["Ca", "2a", 0, 0, 0], ["Ca", "4j", 0, 0.3185, 0.5], ["Rh", "4i", 0, 0.1284, 0], ["Ge", "2c", 0.5, 0, 0.5], ["Ge", "4i", 0, 0.2221, 0], ["Ge", "4i", 0, 0.4171, 0], ["Ge", "4j", 0, 0.0834, 0.5]]}}, "notes_on_the_results": {"notes": ["No lower state came from starting with parallel or opposed spins."]}, "run_times": {"relaxation_and_ground_state": ["The learned potential PET-MAD, first guess at the structure, which DFT may not use (12 atoms): 14 s on 4 vCPUs (AMD EPYC).", "r²SCAN single point, 6 runs (12 atoms): from 18 s (160 k-points, light settings) to 45 s (160 k-points, spin-polarised, light settings) on 4 vCPUs, summing to 3.0 min.", "r²SCAN single point, 6 runs: from 10 s (12 atoms, 495 k-points) to 47 s (24 atoms, 144 k-points, spin-polarised, light settings) on 16 vCPUs, summing to 2.2 min.", "r²SCAN relaxation, 2 runs (12 atoms): 12 s (243 k-points, 6 steps) and 17 s (495 k-points, 4 steps) on 16 vCPUs (AMD EPYC).", "r²SCAN single point with band energies (12 atoms, 243 k-points, bands at 177 k-points): 14 s on 16 vCPUs (AMD EPYC).", "Together these used 59 vCPU-minutes."]}}